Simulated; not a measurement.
{"formula": "HfSiO4", "space_group": "I4_1/amd", "property": "a dopant's or impurity's charge states, levels and formation energy", "of": {"defect": "Cl on O's site"}, "series": ["Guests on O's site in HfSiO4 (I4_1/amd)", "Cl on O's site in different crystals"], "results": {"r²SCAN": {"method": {"name": "r²SCAN supercell at one k-point, searched from several starting structures in PBEsol, corrected for its size, and set against HSE06's band edges, with the energies of the states that are stable or nearly so from a larger supercell of 252 atoms", "program": "VASP 6.6.1 for the supercells and the alignment of the band edges, and our DFT code for the host's permittivities, gap in HSE06 and competing phases, with our own scripts for the search, the relaxations and the size correction", "known_error": "As it's run here, 16 levels of single donors were 0.12 eV from measured ones on average, or 39% of their mean depth. It gave no value for 4 more, which may be the harder ones. The tests of the method as it's run here weren't blind: the calculation, and our rules for which values count, were refined after results on those cases had been seen, though nothing was fitted to them. With earlier builds and no larger supercell, a blind test missed our pass mark on 20 donors, whose depths were 0.15 eV from measured ones on average (75% of the mean depth). Formation energies were checked only for 8 interstitial 3d metals in Si, and were 0.43 eV (16%) from measured ones on average, and mostly too low.", "formation_energies": "They are VASP's, all lowered by 0.08 eV, which is our DFT code's difference from it on single points at a charge of +1, each with its own elements. That is because VASP's PAW files here are lighter."}, "values": {"host_band_gap_in_HSE06_eV": 7.25, "stable_charges": [1, -1], "transition_levels": [{"charges": "+1/-1", "above_valence_band_eV": 5.04, "below_conduction_band_eV": 2.2}], "formation_energy_with_fermi_level_at_valence_band_top_eV": {"+1": -1.07, "0": 4.25, "-1": 9.03}, "formation_energy_with_fermi_level_in_mid_gap_eV": 2.56, "growth_for_these_energies": {"favours_the_defect": "most", "chemical_potentials_from_elements_at_0_K_eV": {"Cl": -1.99, "O": -4.53}, "in_equilibrium_with": ["elemental Si", "solid HfCl₄ from the Materials Project"]}, "capture_of_a_carrier": {"charge_before": -1, "captures": "hole", "zero_phonon_line_eV": 4.77, "relaxation_energy_eV": 1.65, "mean_phonon_energy_meV": 82, "huang_rhys_factor": 20.0, "classical_barrier_to_nonradiative_capture_eV": 1.48, "emission_peak_if_radiative_eV": 3.12, "emission_width_at_300_K_eV": 0.9}}, "bader_charges": {"method": "Bader's partition of r²SCAN's density in our DFT code, on VASP's structures and spins, in units of e. They are usually much smaller than formal charges.", "by_the_cell's_charge": {"+1": {"guest": -0.75, "atom_that_it_replaces": -1.53, "nearest_neighbours": [{"element": "Hf", "count": 2, "mean_charge": 2.77, "in_the_perfect_crystal": 2.81}, {"element": "Si", "count": 1, "mean_charge": 3.28, "in_the_perfect_crystal": 3.32}]}, "−1": {"guest": -0.65, "atom_that_it_replaces": -1.53, "nearest_neighbours": [{"element": "Hf", "count": 2, "mean_charge": 2.75, "in_the_perfect_crystal": 2.81}, {"element": "Si", "count": 1, "mean_charge": 1.88, "in_the_perfect_crystal": 3.32}, {"element": "O", "count": 6, "mean_charge": -1.53, "in_the_perfect_crystal": -1.53}]}}}, "second_code": {"method": "Our DFT code repeated the stable states in r²SCAN as single points on VASP's structures and spins, with its own PAW files and its own energies of the elements. It then searched each for a lower electronic state, with the spin free and the atoms held. The structures, the band edges, any change in a larger supercell and any hydrogen-like estimate are taken from the first calculation, so those aren't checked.", "levels_above_valence_band": {"(+1/−1)": {"VASP_eV": 5.04, "dft_eV": 5.08, "difference_as_percent_of_the_gap": 0.5}}, "formation_energy_from_the_elements_in_mid_gap": {"VASP_eV": 5.18, "dft_eV": 5.1, "difference_as_percent": -1.6}, "search_by_charge": {"+1": "It found no state more than 0.05 eV lower.", "−1": "It found no state more than 0.05 eV lower."}}}, "HSE06": {"method": {"name": "HSE06 supercell at one k-point, with the atoms relaxed from where r²SCAN left them after a search in PBEsol, and corrected for its size, with r²SCAN's changes of energy in a larger supercell of 252 atoms", "program": "Our DFT code, after the semilocal runs in VASP 6.6.1, with our own scripts for the search, the relaxations and the size correction", "known_error": "As it's run here, 19 levels of single donors were 0.10 eV from measured ones on average, or 32% of their mean depth. It gave no value for 1 more, which may be the harder ones. The tests of the method as it's run here weren't blind: the calculation, and our rules for which values count, were refined after results on those cases had been seen, though nothing was fitted to them. With an earlier build of VASP, no larger supercell and the atoms held, a blind test missed our pass mark on 20 donors, whose depths were 0.13 eV from measured ones on average (59% of the mean depth)."}, "values": {"host_band_gap_eV": 7.25, "stable_charges": [1, -1], "transition_levels": [{"charges": "+1/-1", "above_valence_band_eV": 5.1, "below_conduction_band_eV": 2.14}]}}, "DD-RSH-CAM": {"method": {"name": "DD-RSH-CAM supercell at one k-point, with the atoms relaxed from where r²SCAN left them after a search in PBEsol, and corrected for its size, with r²SCAN's changes of energy in a larger supercell of 252 atoms", "program": "Our DFT code, after the semilocal runs in VASP 6.6.1, with our own scripts for the search, the relaxations and the size correction", "known_error": "As it's run here, 20 levels of single donors were 0.15 eV from measured ones on average, or 50% of their mean depth, and mostly too deep. The tests of the method as it's run here weren't blind: the calculation, and our rules for which values count, were refined after results on those cases had been seen, though nothing was fitted to them. With an earlier build of VASP, no larger supercell and the atoms held, a blind test missed our pass mark on 17 donors, whose depths were 0.19 eV from measured ones on average (79% of the mean depth)."}, "values": {"host_band_gap_eV": 8.89, "stable_charges": [1, -1], "transition_levels": [{"charges": "+1/-1", "above_valence_band_eV": 6.29, "below_conduction_band_eV": 2.6}]}}}, "formation_energy_from_the_elements_in_mid_gap": {"about": "The guest comes from its element at 0 K, and any atom that it replaces returns to its own, so no compound limits their chemical potentials. The Fermi level is in the middle of HSE06's gap, and each method has its own lowest charge there. The elements have r²SCAN's structures and magnetic orders in each method, but for weak moments and moves worth under 0.05 eV, and any change that r²SCAN found in a larger supercell is added in each. Unless it's noted otherwise, the r²SCAN and rev-vdW-DF2 values are VASP's, shifted by our DFT code's difference from it on single points in r²SCAN. The HSE06 value comes from the same code and supercells as its levels, with no dispersion forces. The rev-vdW-DF2 value comes from single points in VASP on r²SCAN's structures and spins, at each charge within 0.5 eV of the lowest in r²SCAN. HSE06's and rev-vdW-DF2's formation energies haven't been checked against measurements.", "r²SCAN": {"program": "VASP, shifted towards our DFT code", "charge": 1, "energy_eV": 5.1}, "HSE06": {"program": "our DFT code", "charge": 1, "energy_eV": 5.07, "by_charge_with_fermi_level_at_valence_band_top_eV": {"+1": 1.45, "−1": 11.66}}, "rev-vdW-DF2": {"program": "VASP, shifted towards our DFT code", "charge": 1, "energy_eV": 5.06}, "agreement": {"on_the_sign": "they agree", "spread_eV": 0.04, "spread_as_percent_of_the_mean_size": 1}}, "explaining_quantities": {"about": "These are for the first supercell, and the charges that came out stable, except those whose energy is only an estimate. Each functional relaxes from the last one's structure, and stops once it's predicted to gain under 8 meV more (16 in r²SCAN, after its first step), so distances may be a few hundredths of an Å off its own minimum, or still the last one's. One k-point can split bonds that should be equal, by as much as 6% for a soft centre in a narrow gap, and so a splitting of that size doesn't show a real distortion. A guest's move off its site may be false too. Orbitals are Kohn–Sham ones at the supercell's one k-point, which misses the band edges, and count from that functional's own valence-band top with no correction for the cell's charge, so they aren't transition levels. The nearest atoms needn't all be bonded.", "host_band_edges_on_r²SCAN's_structure_with_the_mean_potentials_aligned": {"r²SCAN": {"valence_band_top_eV": 0.0, "conduction_band_bottom_eV": 5.95}, "HSE06": {"valence_band_top_eV": -0.82, "conduction_band_bottom_eV": 6.43}}, "host_static_permittivity_in_r²SCAN_principal_values": [11.6, 11.6, 11.6], "r²SCAN": {"moments_and_shares": "within VASP's atomic spheres", "nearest_atoms_of_the_replaced_atom_Å": {"Si": [1.63]}, "by_charge": {"+1": {"no_atom_moved_in_this_functional": true, "nearest_atoms_Å": {"Si": [2.04], "Hf": [2.41, 2.55]}, "guest_off_its_site_Å": 0.16, "largest_move_of_a_host_atom_Å": 0.49, "the_cell's_moment_μB": 0, "highest_filled_orbital": {"eV": -0.02, "percent_on_the_guest": 1}, "lowest_empty_orbital": {"eV": 5.81, "percent_on_the_guest": 0}}, "-1": {"nearest_atoms_Å": {"Hf": [2.37, 2.53], "O": [2.55, 2.69, 2.76, 2.76, 2.82, 2.82], "Si": [2.62]}, "guest_off_its_site_Å": 0.23, "largest_move_of_a_host_atom_Å": 1.13, "the_cell's_moment_μB": 0, "highest_filled_orbital": {"eV": 2.9, "percent_on_the_guest": 0}, "lowest_empty_orbital": {"eV": 5.92, "percent_on_the_guest": 0}}}}, "HSE06": {"moments_and_shares": "Hirshfeld's and Voronoi's, in our DFT code", "nearest_atoms_of_the_replaced_atom_Å": {"Si": [1.62]}, "by_charge": {"+1": {"nearest_atoms_Å": {"Si": [2.06], "Hf": [2.4, 2.56]}, "guest_off_its_site_Å": 0.15, "largest_move_of_a_host_atom_Å": 0.49, "the_cell's_moment_μB": 0, "highest_filled_orbital": {"eV": -0.01, "percent_on_the_guest": 1}, "lowest_empty_orbital": {"eV": 7.09, "percent_on_the_guest": 6}}, "-1": {"nearest_atoms_Å": {"Hf": [2.53], "O": [2.53, 2.71, 2.74, 2.74, 2.82, 2.82], "Si": [2.6]}, "guest_off_its_site_Å": 0.24, "largest_move_of_a_host_atom_Å": 1.12, "the_cell's_moment_μB": 0, "highest_filled_orbital": {"eV": 3.26, "percent_on_the_guest": 0}, "lowest_empty_orbital": {"eV": 7.21, "percent_on_the_guest": 1}}}}, "DD-RSH-CAM": {"moments_and_shares": "Hirshfeld's and Voronoi's, in our DFT code", "nearest_atoms_of_the_replaced_atom_Å": {"Si": [1.61]}, "by_charge": {"+1": {"nearest_atoms_Å": {"Si": [2.05], "Hf": [2.42, 2.55]}, "guest_off_its_site_Å": 0.15, "largest_move_of_a_host_atom_Å": 0.5, "the_cell's_moment_μB": 0, "highest_filled_orbital": {"eV": -0.01, "percent_on_the_guest": 1}, "lowest_empty_orbital": {"eV": 8.7, "percent_on_the_guest": 6}}, "-1": {"nearest_atoms_Å": {"Hf": [2.53], "O": [2.54, 2.71, 2.77, 2.77, 2.82, 2.82], "Si": [2.61]}, "guest_off_its_site_Å": 0.23, "largest_move_of_a_host_atom_Å": 1.12, "the_cell's_moment_μB": 0, "highest_filled_orbital": {"eV": 3.79, "percent_on_the_guest": 0}, "lowest_empty_orbital": {"eV": 8.84, "percent_on_the_guest": 1}}}}}, "structure": {"host": {"relaxed_in": "r²SCAN", "relaxed_by": "our DFT code", "origin_choice": 2, "cell": {"a": 6.581, "c": 5.971}, "sites": [["Hf", "4a", 0, 0.75, 0.125], ["Si", "4b", 0, 0.25, 0.375], ["O", "16h", 0, 0.0654, 0.1948]], "starting_structure": "a measured one from the Crystallography Open Database"}, "defect_in_r²SCAN": {"supercell_vectors_Å": [[6.581, -6.581, 5.971], [6.581, 6.581, 5.971], [-6.581, -6.581, 5.971]], "the_16_nearest_atoms_from_the_guest_by_charge_Å": {"+1": [["Si", 0.03, 1.69, 1.14], ["Hf", 0.03, -2.33, -0.6], ["Hf", 0.03, 1.31, -2.19], ["O", 0.03, 2.56, -0.18], ["O", 0.03, -0.83, -2.46], ["O", -1.19, -2.17, 1.34], ["O", 1.24, -2.16, 1.34], ["O", -1.21, 1.47, 2.1], ["O", 1.27, 1.46, 2.1], ["O", -2.02, 1.28, -1.66], ["O", 2.07, 1.27, -1.65], ["O", -2.02, -2.09, -0.98], ["O", 2.08, -2.08, -0.98], ["Si", 0.03, -2.07, 2.42], ["O", -3.19, 0.03, 0.52], ["O", 3.25, 0.03, 0.52]], "-1": [["Hf", 0.0, -2.27, -0.7], ["Hf", 0.0, 1.28, -2.18], ["O", 0.0, 2.52, -0.35], ["Si", 0.0, 2.28, 1.29], ["O", 0.0, -0.86, -2.56], ["O", -1.22, 1.41, 2.04], ["O", 1.22, 1.41, 2.04], ["O", 1.22, -2.2, 1.28], ["O", -1.23, -2.2, 1.27], ["O", 2.07, 1.26, -1.74], ["O", -2.07, 1.26, -1.74], ["O", 2.06, -2.11, -1.07], ["O", -2.06, -2.11, -1.07], ["Si", 0.0, -2.12, 2.34], ["O", 3.24, 0.03, 0.44], ["O", -3.24, 0.03, 0.44]]}}}, "notes": {"on all the methods": ["Charges from +1 to −1 were calculated, in a supercell of 96 atoms whose images lie 11.1 Å apart. There, at one mean-value k-point, away from Γ, VASP relaxed 35 defect structures with PBEsol, and then, with r²SCAN, the best at each charge that the defect held. A relaxation stops, often at its first step in the second functional, once it is predicted to gain under 4 meV more in the first or 8 meV in the second (16 after its first step), and that gain is counted. One that runs out of steps may have up to 50 meV left. The size correction (after Kumagai and Oba) uses a static permittivity of 11.6. Of the structures in PBEsol, 20 began from random distortions, at charges of +1, 0 and −1. Where PBEsol left other forms near the best there, the lowest few were relaxed in r²SCAN too. Last, three in PBEsol began from the best structure of a nearby charge. That stage found no clearly lower state that is counted.", "Only the nearest neighbours are listed, so longer bonds may be left out.", "Every value leaves out spin–orbit coupling, which in r²SCAN hardly changes the host's gap.", "The host was relaxed with its symmetry kept. On a coarser k-mesh that both codes took, VASP's gap with the supercell's PAW files differs from our DFT code's in HSE06 by −0.108 eV (−1.5%), and in DD-RSH-CAM by −0.195 eV (−2.2%). The conduction-band bottom is set by our DFT code's gap, so depths below it from VASP's cells would change by as much against VASP's own.", "DD-RSH-CAM's share of exact exchange comes from the electronic permittivity in r²SCAN, and wasn't made self-consistent. Fitted to the screening in the random-phase approximation on r²SCAN's bands, its inverse range is 1.49 Å⁻¹.", "The search can still miss a lower structure. In 91 settled defects of a random sample, twelve further random starting structures at each charge that they held lowered the least energy at some Fermi level by over 0.1 eV in 11, in r²SCAN's first supercell. The median of those falls was 0.4 eV (17% of the gap), and the largest 1.9 eV. Counting unstable charges too, 27 of 424 states fell by over 0.1 eV. This record's values include no such further random structures.", "To scale any error here, 0.1 eV is 1.4% of this crystal's gap in HSE06. The tests and other runs of ours that the methods' notes cite mostly used earlier builds of the programs."], "on r²SCAN": ["Aligned by the mean electrostatic potential, HSE06's valence-band top lies 0.82 eV below r²SCAN's, and its conduction-band bottom 0.48 eV above r²SCAN's, whose gap is 5.95 eV with the supercell's settings. Unless it is said below, a deep level stays put while those edges move, so its depth changes by that edge's shift.", "With r²SCAN, VASP also relaxed the states that are stable or nearly so in a larger supercell, of 252 atoms whose images lie 14.5 Å apart, and corrected them likewise. That changed their energies by −0.08 eV at +1, −0.10 eV at 0 and −0.09 eV at −1. The results include those changes, while the structures and the relaxation that follows a capture are the first cell's. Any other charge takes the change of the nearest one that was repeated. Counting from the valence-band top, the first cell alone gave (+1/−1) at 5.05 eV.", "The level (+1/−1) takes more than one electron at once (negative U), and there the charge 0 lies 0.27 eV higher.", "At a charge of +1, it has 1 Si at 2.04 Å and 2 Hf at 2.41 to 2.55 Å, where O had 1 Si at 1.62 Å and 2 Hf at 2.12 to 2.26 Å. At a charge of −1, it has 2 Hf at 2.37 to 2.53 Å, 6 O at 2.55 to 2.82 Å and 1 Si at 2.62 Å, where O had 1 Si at 1.62 Å, 2 Hf at 2.12 to 2.26 Å and 6 O at 2.43 to 2.83 Å, and one Si atom has moved 1.1 Å away from the defect's site.", "At a charge of −1 the defect can capture a hole from the valence-band top, which frees 4.77 eV. The atoms then move, by 2.2 amu^½ Å in mass-weighted distance, and give 1.65 eV to phonons, so the emission peaks at 3.12 eV. Of that relaxation, 0.29 eV is the correction for the cell's size, mostly for the ions' polarisation beyond it. The motion and its forces are only those within the cell. By the forces that set off that motion, the phonons' mean energy is 82 meV, and so the Huang–Rhys factor is 20. That makes the band 0.87 eV wide at half its height in the cold, and 0.90 eV at 300 K. The two states' parabolas cross 1.5 eV up, which is the classical barrier to capture without light. Any error in HSE06's gap passes into these energies. This capture is at the level (0/−1), 4.77 eV above the valence-band top and 2.47 eV below the conduction-band bottom. That isn't among the levels above, since the state at a charge of 0 misses being stable by 0.27 eV where it comes nearest. In that state, with one unpaired electron and 35% of the atoms' spin on one Si, it has 2 Hf at 2.37 to 2.53 Å, 1 Si at 2.44 Å and 6 O at 2.57 to 2.82 Å, where O had 1 Si at 1.62 Å, 2 Hf at 2.12 to 2.26 Å and 6 O at 2.43 to 2.83 Å, and one Si atom has moved 1.0 Å away from the defect's site. Stiff modes rule the phonons' mean energy, so the Huang–Rhys factor is a lower bound. The hole is taken from its band's edge, though by this method it first traps itself in this crystal, by 0.36 eV, which would lower the zero-phonon line by as much. In our tests of an earlier version of this method in GaN, emission peaks were 0.15 to 0.9 eV too low, or 4 to 26% of its gap.", "Cl₂ and O₂ are taken as no richer than at 1000 K and 1 bar, and all else is at 0 K. With the Fermi level less than 1.07 eV above the valence-band top its energy is below zero, so it would form until it had pushed the Fermi level back.", "The supercell's shape and volume were held, and the strain around this Cl reaches its images, so the formation energies may be too high or too low.", "HSE06 often makes so wide a gap too narrow, by a few tenths of an eV or, in the widest, by over 2 eV, so levels may lie further from one edge or both than is given, and one just inside the true gap may be missed. The edges' error also passes into the formation energies of charged states, and of those with a shallow or localised carrier.", "The chemical potentials rest on energies at 0 K in r²SCAN, by our DFT code, of the elements, the host and any competing phases, each relaxed within its symmetry and searched for lower magnetic states in small cells. Those phases were picked from lists of known and predicted crystals by earlier calculations and learned potentials' estimates, so one may have been missed. Unmeasured cells that seem to be only the host with a little of the guest weren't counted.", "The formation energy depends only on the difference between the two chemical potentials, and other pairs may give the same.", "Between the charges +1 and −1 this Cl's Bader charge changes by only 0.10 e, so the carriers that make that difference probably lie mostly on the host's atoms."], "on HSE06": ["Our DFT code then relaxed the perfect cell and four of the defect's structures in HSE06, on the same lattice. The perfect cell's atoms moved by up to 0.01 Å, which gained 0.07 eV, and the defect's structures were given the same moves beforehand. The valence-band top and the gap of 7.24 eV are HSE06's by our DFT code for the crystal's own cell, whose atoms were relaxed likewise, but on a k-mesh and with its symmetry kept. That hardly changed the gap.", "At each structure's end our DFT code searched for a lower electronic state, with the net spin free. The atoms were held in that search, so it can miss a state that is lower only once they have moved. For the states that count it found none more than 0.03 eV lower.", "With r²SCAN, VASP also relaxed the states that are stable or nearly so in a larger supercell, of 252 atoms whose images lie 14.5 Å apart, and corrected them likewise. That changed their energies by −0.08 eV at +1, −0.10 eV at 0 and −0.09 eV at −1. HSE06 wasn't run in that cell, and its energies at those charges are given the same changes. Any other charge takes the change of the nearest one that was repeated.", "As the Fermi level rises through the gap, the defect's charge goes from +1 to −1. (+1/−1) lies 5.10 eV above the valence-band top and 2.14 eV below the conduction-band bottom. It takes more than one electron at once (negative U), and there the charge 0 lies 0.35 eV higher.", "Counting from the valence-band top, the study from r²SCAN's energies, in the same gap, has (+1/−1) at 5.05 eV.", "At a charge of +1, it has 1 Si at 2.06 Å and 2 Hf at 2.40 to 2.56 Å, where O had 1 Si at 1.62 Å and 2 Hf at 2.12 to 2.26 Å.", "The defect's own relaxation in HSE06 gained 0.01 eV at +1, 0.02 eV at 0 and 0.02 eV at −1.", "The following capture's numbers are only for information, and aren't settled, since one of its two states isn't counted as stable. At a charge of −1 the defect can capture a hole from the valence-band top, which frees 4.76 eV. The atoms then move, by 2.2 amu^½ Å in mass-weighted distance, and give 1.70 eV to phonons, so the emission peaks at 3.06 eV. Of that relaxation, 0.29 eV is the correction for the cell's size, mostly for the ions' polarisation beyond it. The motion and its forces are only those within the cell. By the forces that set off that motion, the phonons' mean energy is 85 meV, and so the Huang–Rhys factor is 20. That makes the band 0.89 eV wide at half its height in the cold, and 0.93 eV at 300 K. The two states' parabolas cross 1.4 eV up, which is the classical barrier to capture without light. Any error in HSE06's gap passes into these energies. This capture is at the level (0/−1), 4.76 eV above the valence-band top and 2.49 eV below the conduction-band bottom. That isn't among the levels above, since the state at a charge of 0 misses being stable by 0.35 eV where it comes nearest.", "HSE06 often makes so wide a gap too narrow, by a few tenths of an eV or, in the widest, by over 2 eV, so levels may lie further from one edge or both than is given, and one just inside the true gap may be missed."], "on DD-RSH-CAM": ["Our DFT code then relaxed the perfect cell and four of the defect's structures in DD-RSH-CAM, on the same lattice. The perfect cell's atoms moved by up to 0.01 Å, which gained 0.30 eV, and the defect's structures were given the same moves beforehand. The valence-band top and the gap of 8.89 eV are DD-RSH-CAM's by our DFT code for the crystal's own cell, whose atoms were relaxed likewise, but on a k-mesh and with its symmetry kept. That narrowed the gap by 0.03 eV. DD-RSH-CAM's share of exact exchange falls from 100% at short range to 27% at long range, which is the inverse of the crystal's electronic permittivity, and is half way between at 0.3 Å. Where a band edge is made of d levels whose shell isn't full, DD-RSH-CAM's gap can be far too wide: by 1 to 3 eV in the monoxides from MnO to NiO (Liu et al., 2020, J. Phys.: Condens. Matter 32, 015502). In our tests it is 0.7 eV too wide in TiO₂, whose shell is empty, and in LiCoO₂, whose cobalt has no moment, it is 6.5 eV where HSE06 gives 4.2.", "At each structure's end our DFT code searched for a lower electronic state, with the net spin free. The atoms were held in that search, so it can miss a state that is lower only once they have moved. For the states that count it found none more than 0.03 eV lower.", "With r²SCAN, VASP also relaxed the states that are stable or nearly so in a larger supercell, of 252 atoms whose images lie 14.5 Å apart, and corrected them likewise. That changed their energies by −0.08 eV at +1, −0.10 eV at 0 and −0.09 eV at −1. DD-RSH-CAM wasn't run in that cell, and its energies at those charges are given the same changes. Any other charge takes the change of the nearest one that was repeated.", "As the Fermi level rises through the gap, the defect's charge goes from +1 to −1. (+1/−1) lies 6.29 eV above the valence-band top and 2.60 eV below the conduction-band bottom. It takes more than one electron at once (negative U), and there the charge 0 lies 0.34 eV higher.", "Counting from the valence-band top, the study from r²SCAN's energies, in HSE06's gap of 7.2 eV, has (+1/−1) at 5.05 eV. That puts (+1/−1) 2.20 eV below HSE06's conduction-band bottom.", "At a charge of +1, it has 1 Si at 2.05 Å and 2 Hf at 2.42 to 2.55 Å, where O had 1 Si at 1.61 Å and 2 Hf at 2.13 to 2.26 Å.", "The defect's own relaxation in DD-RSH-CAM gained 0.02 eV at +1, 0.01 eV at 0 and 0.02 eV at −1.", "The following capture's numbers are only for information, and aren't settled, since one of its two states isn't counted as stable. At a charge of −1 the defect can capture a hole from the valence-band top, which frees 5.95 eV. The atoms then move, by 2.2 amu^½ Å in mass-weighted distance, and give 1.79 eV to phonons, so the emission peaks at 4.16 eV. Of that relaxation, 0.30 eV is the correction for the cell's size, mostly for the ions' polarisation beyond it. The motion and its forces are only those within the cell. By the forces that set off that motion, the phonons' mean energy is 88 meV, and so the Huang–Rhys factor is 20. That makes the band 0.93 eV wide at half its height in the cold, and 0.96 eV at 300 K. The two states' parabolas cross 2.4 eV up, which is the classical barrier to capture without light. Any error in DD-RSH-CAM's gap passes into these energies. This capture is at the level (0/−1), 5.95 eV above the valence-band top and 2.94 eV below the conduction-band bottom. That isn't among the levels above, since the state at a charge of 0 misses being stable by 0.34 eV where it comes nearest. In that state, with one unpaired electron and 37% of the atoms' spin on one Si, it has 2 Hf at 2.40 to 2.53 Å, 1 Si at 2.42 Å and 6 O at 2.54 to 2.83 Å, where O had 1 Si at 1.61 Å, 2 Hf at 2.13 to 2.26 Å and 6 O at 2.40 to 2.83 Å, and one Si atom has moved 1.0 Å away from the defect's site."]}, "run_times": ["HSE06 single point, with a search for lower states, in our DFT code, 2 runs (96 atoms): 658 to 846 s each on 8 vCPUs (AMD EPYC).", "HSE06 relaxation, with a search for lower states, in our DFT code, 5 runs (96 atoms): 410 to 1,886 s each on 8 vCPUs (AMD EPYC, Intel Xeon).", "HSE06 band edges of the host in our DFT code (12 atoms): 18 s on 16 vCPUs (AMD EPYC).", "HSE06 relaxation of the host's own cell in our DFT code (12 atoms): 39 s on 8 vCPUs (AMD EPYC).", "HSE06 band edges of the host in our DFT code (12 atoms): 88 s on 8 vCPUs (Intel Xeon).", "DD-RSH-CAM single point, with a search for lower states, in our DFT code, 2 runs (96 atoms): 839 to 2,722 s each on 8 vCPUs (AMD EPYC, Intel Xeon).", "DD-RSH-CAM relaxation, with a search for lower states, in our DFT code, 5 runs (96 atoms): 620 to 7,940 s each on 8 vCPUs (AMD EPYC, Intel Xeon).", "DD-RSH-CAM band edges of the host in our DFT code (12 atoms): 33 s on 16 vCPUs (AMD EPYC).", "DD-RSH-CAM relaxation of the host's own cell in our DFT code (12 atoms): 637 s on 8 vCPUs (Intel Xeon).", "DD-RSH-CAM band edges of the host in our DFT code (12 atoms): 148 s on 8 vCPUs (Intel Xeon).", "HSE06 single point of a reference in our DFT code, 2 runs (2 atoms): 6 to 10 s each on 8 vCPUs (AMD EPYC).", "r²SCAN single point, with a search for lower states, in our DFT code, 3 runs (96 atoms): 58 to 203 s each on 8 vCPUs (AMD EPYC, Intel Xeon).", "r²SCAN single point of a reference in our DFT code, 2 runs (2 atoms): 4 to 9 s each on 8 vCPUs (AMD EPYC)."]}